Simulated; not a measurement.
{"film": "amorphous Ga–Zn oxide (Ga:Zn = 1:1)", "defect": "two H in an oxygen vacancy", "series": "Pairs of H in oxygen vacancies in amorphous Ga–Zn oxide (Ga:Zn = 1:1), from site to site", "method": "Plane-wave PAW DFT in our DFT code, at the one k-point (¼, ¼, ¼) and at the film's own fixed lattice. r²SCAN found the structures, with the middle of a smooth cutoff at 330 eV in the searches and then at 540 eV. HSE06, DD-PBE0 and HISS are single points at those structures, at 510 eV. DD-PBE0 has 1/ε∞ = 0.306 of exact exchange, by the film's calculated ε∞, and HISS is a double range-separated hybrid. An even number of electrons was relaxed without spin, and then tested for a lower magnetic state in r²SCAN, but in the hybrids only at saddles with a narrow gap. \"HSE06, relaxed\" is no single point, but has each structure converged again in HSE06. At each charge DFT relaxed starting structures about the site, and for a full shell that stayed there a learned potential proposed more. The lowest form at the site was taken, which needn't be the lowest in the cell. Where hops were searched, it then settled, step by step, into any lower minimum that it reaches with its electrons kept, either over less than 0.2 eV or, if that minimum is no hop away, by a way no higher than its lowest hop. Values are for the settled form unless they say otherwise. At charge 0 only forms with both H on metals were searched, and others may lie lower. At +2, which was searched less widely, the pair is H₂, or one H on metal with a hydroxyl near it. A formation energy has the Fermi level at the conduction edge, counts O from ½O₂ and H from ½H₂ at rest, and has Kumagai and Oba's correction for a charge's images. A level (q/q′) is the Fermi level at which those charges tie. Levels are counted from the same method's conduction edge in the perfect cell, with its atoms at rest, so a negative one is in the gap and a positive one in the band. That edge is at Γ, from a 2×2×2 mesh. Electrons that spread over more than a quarter of the atoms are the band's, and give no value. Atoms' shares and charges, lengths and harmonic wavenumbers are r²SCAN's. A free energy adds the ideal gas and three modes for each atom that comes or goes, and no other change in the film's vibrations or edges. To see whether the glass itself had relaxed, each full shell's form was undone, with any missing O put back in the best of up to 25 holes. A form one hop away wasn't, and may include such a gain. It's the end of one of the lowest few hops, and others may end lower. In, Ga and Zn count as bonded to O within 2.65, 2.35 and 2.5 Å, and to H within 2.45, 2.2 and 2.25. A bond to O is broken or made if it passes that by 0.15 Å on both sides. Coordinates are in Å from the O, the vacant site, the H or the middle of two H.", "film's_making": "The film is modelled by 8 cubic, periodic and stoichiometric cells of 162 atoms, with no surface and no hydrogen of their own. A learned potential cooled each from a melt, at 10 K/ps from 1,900 to 700 K, at no pressure. r²SCAN relaxed the cells to zero pressure, though a cube keeps a shear stress of about 1 GPa, and aged them: it put a vacancy (neutral, and +2) or a proton at each O, or a hydride beside each metal atom, relaxed, undid that and relaxed again, and kept any form that was over 0.04 eV lower with no O–O or metal–metal bond. A wider search can still find lower ones. A sputtered or ALD film isn't made so, and its structure may differ.", "known_errors": "At 34 sites r²SCAN's search was repeated with twice the effort and another seed. Of their 60 forms, 49 kept their energy within 0.05 eV. Seven came out lower, by up to 0.4 eV (about 30% of r²SCAN's gap), and four higher, by up to 0.75. Forms in five compositions were relaxed again in cells eight times as large, in r²SCAN at the lower cutoff and with no new search. Some bare vacancies then gave their electrons to the band, and fell by 0.4 to 1.5 eV (30% of r²SCAN's gap or more), so the small cell can hold forms that a film wouldn't. They were all three neutral ones whose filled level lay within 0.3 eV of the conduction edge, three of 13 from there to 0.7, and seven of nine at +1 within 0.6, but none of 13 deeper forms. With electrons kept at the defect, 39 levels moved by 0.05 eV (root mean square; 4% of that gap), and 81 formation energies by 0.06, but 20 others, in which more than five atoms move over 0.5 Å, by 0.18 (15%). At the same structures, 16 r²SCAN levels differed in VASP by 0.04 eV, and 40 formation energies by 0.07 (root mean squares; 3 and 5% of the gap). From each method's conduction edge, 29 levels lay on average 0.57 eV higher in r²SCAN than in the RPA with G₀W₀'s edge, and 0.40 higher in HSE06 (19 and 14% of G₀W₀'s gap). DD-PBE0's and HISS's differed from the RPA's by 2 and 5% of it (root mean squares), though their gaps are 17% wider.", "lab_check": "We found no measured thermodynamic level or formation energy of this defect in an amorphous film, so those and their trends with composition are unchecked. HSE06's gap of amorphous InGaZnO₄ is 21% under measured ones, and DD-PBE0's and HISS's are 8 to 9% over.", "cell": {"atoms": "Ga36 Zn36 O90", "side_Å": 12.69, "film's_density_g/cm³": 5.17}, "site": "cell 7, site 116 (Ga2Zn), an O that was chosen at random, apart from its cell's others", "that_O_in_the_perfect_film": {"its_metals_(and_how_many_O_each_has)": "Ga at 1.83 Å (5 O), Ga at 1.84 Å (4 O), Zn at 1.98 Å (4 O)", "Bader_charge_e": -1.32, "electron's_potential_energy_over_the_mean_at_O_eV": -0.26}, "cell's_gap_eV": {"r²SCAN": 1.85, "HSE06": 3.09, "DD-PBE0": 4.35, "HISS": 3.98, "HSE06, relaxed": 3.12}, "calculated_static_permittivity_in_the_correction": 10.8, "charges": [{"charge": "+2", "starting_structures": "31, of which 1 went to another place or bonding", "hydrogen_is": "one H on metal and a hydroxyl", "hydrogen": [{"nearest_O_Å": 2.765, "its_metals": "Ga at 1.71 Å (3 O), Ga at 1.80 Å (3 O)", "other_H_Å": 2.888, "Bader_charge_e": -0.45}, {"nearest_O_Å": 0.974, "next_O_Å": 2.02, "between_those_O_Å": 2.9, "nearest_O's_metals": "Ga at 1.92 Å (4 O), Ga at 1.95 Å (4 O)", "other_H_Å": 2.888, "Bader_charge_e": 0.62}], "from_the_chosen_site_Å": 1.22, "film's_change": {"furthest_move": "Zn by 1.86 Å", "move_over_0.5_Å": "2 Zn and 1 O", "bonds_broken": "2 Zn–O", "bonds_made": "2 Zn–O"}, "atoms_within_3.5_Å_xyz": "H -0.83 0.88 0.79; H 0.83 -0.88 -0.79; O 1.24 -1.74 -0.59; O 0.19 0.45 -2.17; Ga -0.04 0.67 2.29; O 2.02 -0.55 1.92; Ga -2.20 1.94 0.30; Zn -0.84 -1.20 -2.67; O -2.50 -1.60 -1.18; O -0.94 -2.97 0.78; Ga 2.72 -1.68 0.67; Ga -0.76 1.99 -2.59; O -0.41 -0.86 3.26; Ga 0.19 -3.35 -0.63; O -2.27 2.07 -1.51", "H's_wavenumbers_cm⁻¹": [3564, 1421, 1066, 963, 655, 518], "formation_energy_eV": {"r²SCAN": 4.59, "HSE06": 5.15, "DD-PBE0": 6.29, "HISS": 6.27, "HSE06, relaxed": 5.18}, "of_which_the_images'_correction_in_r²SCAN_eV": 0.46, "to_add_for_a_free_energy_eV": {"for its O, against 0.2 bar of O₂": {"100 °C": -0.39}, "for its H, against 0.05 bar of H₂": {"100 °C": 0.74}, "note": "Those two gases can't be in equilibrium together. In H₂, water sets a far lower potential for O, which wasn't calculated."}}, {"charge": "+1", "starting_structures": "2, of which 1 trapped their charge elsewhere in the film and 1 gave electrons to the conduction band", "no_form": "r²SCAN found none here, and the hybrids weren't tried."}, {"charge": "0", "starting_structures": "39", "hydrogen_is": "two H on metals", "hydrogen": [{"nearest_O_Å": 2.661, "its_metals": "Ga at 1.54 Å (3 O)", "other_H_Å": 2.196, "Bader_charge_e": -0.4}, {"nearest_O_Å": 2.737, "its_metals": "Ga at 1.59 Å (4 O), Zn at 1.81 Å (3 O)", "other_H_Å": 2.196, "Bader_charge_e": -0.44}], "from_the_chosen_site_Å": 0.45, "film's_change": {"furthest_move": "O by 0.63 Å", "move_over_0.5_Å": "1 O", "bonds_made": "1 Zn–O"}, "atoms_within_3.5_Å_xyz": "H -0.13 1.08 -0.16; H 0.13 -1.08 0.16; Ga 0.68 -0.55 1.57; Ga -1.66 1.20 -0.34; Zn 0.02 -1.73 -1.52; O -0.78 0.42 2.56; O 0.69 -0.33 -2.66; O 1.83 0.80 2.11; O -1.89 1.21 -2.20; O -3.20 0.23 0.15; O 2.59 -1.63 1.34; Ga -0.31 1.12 -3.16; O 0.26 -1.96 2.75; O -2.06 2.58 0.89; O -1.84 -2.43 -1.67", "H's_wavenumbers_cm⁻¹": [1975, 1827, 882, 699, 598, 535], "formation_energy_eV": {"r²SCAN": 4.51, "HSE06": 4.5, "DD-PBE0": 4.56, "HISS": 4.79, "HSE06, relaxed": 4.49}, "a_lower_form_one_hop_away": {"hop": "from two H on metals to H₂", "barrier_in_r²SCAN_eV": 1.63, "formation_energy_eV": {"r²SCAN": 4.38, "HSE06": 4.37, "DD-PBE0": 4.45, "HISS": 4.7, "HSE06, relaxed": 4.36}}, "to_add_for_a_free_energy_eV": {"for its O, against 0.2 bar of O₂": {"100 °C": -0.39}, "for its H, against 0.05 bar of H₂": {"100 °C": 0.63, "250 °C": 0.87}, "note": "Those two gases can't be in equilibrium together. In H₂, water sets a far lower potential for O, which wasn't calculated."}}], "level_(+2/0)_from_the_conduction_edge_eV": {"r²SCAN": -0.04, "HSE06": -0.33, "DD-PBE0": -0.86, "HISS": -0.74, "HSE06, relaxed": -0.35}, "that_level_with_the_lower_forms_one_hop_away_eV": {"r²SCAN": -0.1, "HSE06": -0.39, "DD-PBE0": -0.92, "HISS": -0.79, "HSE06, relaxed": -0.41}, "stable_charge_at_the_conduction_edge,_before_any_hop": {"r²SCAN": "0", "HSE06": "0", "DD-PBE0": "0", "HISS": "0", "HSE06, relaxed": "0"}, "those_methods_agree_on_it": true, "formation_energy_of_this_site's_vacancy_with_no_H,_before_any_settling_elsewhere,_by_charge_eV": {"+2": {"r²SCAN": 5.66, "HSE06": 6.18, "DD-PBE0": 7.33, "HISS": 7.35, "HSE06, relaxed": 6.2}, "0": {"r²SCAN": 4.32, "HSE06": 4.2, "DD-PBE0": 4.3, "HISS": 4.58, "HSE06, relaxed": 4.19}}, "energy_of_filling_it_from_H₂,_for_each_H,_with_electrons_at_the_conduction_edge_eV": {"from charge 0 to 0": {"r²SCAN": 0.1, "HSE06": 0.15, "DD-PBE0": 0.13, "HISS": 0.11, "HSE06, relaxed": 0.15}, "from charge +2 to 0": {"r²SCAN": -0.58, "HSE06": -0.84, "DD-PBE0": -1.38, "HISS": -1.28, "HSE06, relaxed": -0.85}}, "notes": ["At charge +2, the film doesn't go back once the defect is undone, but in r²SCAN stays 0.30 eV over where it began."], "note_on_the_runs": "A run of rough relaxations has up to four, with the time of all and the steps of the longest.", "run_times": ["rough r²SCAN relaxations of a search, in our DFT code, 28 runs (162 to 163 atoms): 68 to 3,217 s each on 4 vCPUs (AMD EPYC, AMD EPYC 9755, Intel Xeon).", "relaxations with a learned potential, and not DFT, 2 runs (163 atoms): 3 to 4 s each on one shared H100.", "r²SCAN relaxation and single point, in our DFT code, 3 runs (162 to 163 atoms): 262 to 298 s each on 8 vCPUs (AMD EPYC 9755, Intel Xeon).", "single points in HSE06, DD-PBE0, HISS, with the search for lower states, in our DFT code, 2 runs (163 atoms): 1,407 to 1,607 s each on 16 vCPUs (AMD EPYC 9755).", "HSE06 relaxation and single point, in our DFT code (163 atoms): 861 s on 16 vCPUs (AMD EPYC 9755).", "r²SCAN force constants by finite differences, in our DFT code, 3 runs (162 to 163 atoms): 176 to 909 s each on 8 vCPUs (AMD EPYC, AMD EPYC 9755, Intel Xeon).", "HSE06 relaxation and single point, in our DFT code (163 atoms): 23 s on one H100.", "the molecule O₂ in each method, in our DFT code (2 atoms): 79 s on one H200.", "the molecule H₂ in each method, in our DFT code (2 atoms): 50 s on one H200.", "rough r²SCAN relaxations of a search, in our DFT code (162 atoms): 8 s on one H200.", "r²SCAN relaxation and single point, in our DFT code (162 atoms): 11 s on one H200.", "single points in HSE06, DD-PBE0, HISS, with the search for lower states, in our DFT code (162 atoms): 34 s on one H200.", "HSE06 relaxation and single point, in our DFT code (162 atoms): 17 s on one H200.", "single points in r²SCAN, HSE06, DD-PBE0, HISS, with the search for lower states, in our DFT code (162 atoms): 113 s on one H200.", "single points in HSE06, with the search for lower states, in our DFT code (162 atoms): 30 s on one H200."]}